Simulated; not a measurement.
{"formula": "Ca2Au3P", "space_group": "Pmm2", "property": "relaxed structure and formation energy", "method": {"name": "r²SCAN", "program": "our DFT code", "known_error": "On alloys and other crystals with few anions or none in our tests, it missed measured formation enthalpies by 0.05 eV per atom and volumes by 1.5% on average. Its competing phases and elements may have used any of our builds. Put on one zero, their energies agreed within 0.13 meV per atom in nine of ten, but about one magnetic run in fifty ended in another state."}, "notes": ["A learned potential took the relaxation's first steps, and DFT finished it. No distortion of lower symmetry was looked for, except any that an order of spins or orbitals brings, so the crystal may be unstable against one.", "The values with spin–orbit coupling rest on a further run, with no atom moved. All the others leave it out. In our tests on six compounds, our DFT code and VASP differed by 0.01 eV per atom on average in the coupling's effect on the formation energy.", "The hull is built from a list of measured and predicted phases of these elements, in the same method. Most of those were relaxed by a learned potential and then loosely by DFT, which in a few left the potential's cell as it was.", "In our tests the cohesive energies of 22 transition metals missed by 0.4 eV per atom on average, and a compound carries its elements' errors in proportion.", "The states at the Fermi level are averaged over about 0.1 eV.", "A label such as Ca1 counts that element's sites, in the structure's order.", "The formation energy is relative to fcc Ca, fcc Au and black P (measured enthalpies usually start from red P or else from white P, which lies higher).", "Our list of phases has no other structure of this formula, so none was compared."], "values": {"formation_energy_eV_per_atom": -0.824, "energy_above_hull_meV_per_atom": 65, "cohesive_energy_eV_per_atom": 3.79, "band_gap_eV": 0.0, "states_at_fermi_level_per_eV_per_atom": 0.36, "unenhanced_sommerfeld_coefficient_mJ_per_K2_per_mol_of_atoms": 0.85, "density_g_per_cm3": 8.78, "volume_Å3_per_atom": 22.13, "magnetic_order": "none", "formation_energy_with_spin_orbit_eV_per_atom": -0.835, "band_gap_with_spin_orbit_eV": 0.0, "states_at_fermi_level_with_spin_orbit_per_eV_per_atom": 0.36, "dimensions_of_bonding": 3, "is_polar": true, "nearest_neighbours_Å": {"Au–P": 2.4, "Au–Au": 2.7, "Ca–Au": 3.08, "Ca–P": 3.14}, "neighbours": {"Ca1": "8 Au (2 at 3.08, 4 at 3.12 and 2 at 3.34 Å) and 4 P at 3.22 Å", "Ca2": "2 P at 3.14 Å and 8 Au (4 at 3.20 and 4 at 3.25 Å)", "Au1": "2 P at 2.40 Å (129° apart), 1 Au at 2.72 Å and 2 Ca at 3.08 Å", "Au2": "3 Au (2 at 2.70 and 1 at 2.72 Å) and 6 Ca (4 at 3.20 and 2 at 3.34 Å)", "Au3": "1 P at 2.44 Å, 2 Au at 2.70 Å and 4 Ca at 3.12 Å", "P": "3 Au (2 at 2.40 and 1 at 2.44 Å) and 6 Ca (2 at 3.14 and 4 at 3.22 Å)"}, "shortest_distances_of_other_pairs_Å": {"Ca–Ca": 3.93}, "lowest_mixture_of_other_formulas": [{"formula": "CaAu2", "space_group": "Imma", "share_of_atoms": 0.5, "formation_energy_eV_per_atom": -0.763, "structure_is_from": "the Materials Project"}, {"formula": "CaAuP", "space_group": "P6_3/mmc", "share_of_atoms": 0.5, "formation_energy_eV_per_atom": -1.014, "structure_is_from": "the Materials Project"}], "energy_above_that_mixture_meV_per_atom": 65}, "structure": {"cell": {"a": 3.925, "b": 4.341, "c": 7.792}, "sites": [["Ca", "1a", 0, 0, 0], ["Ca", "1b", 0, 0.5, 0.4871], ["Au", "1c", 0.5, 0, 0.3043], ["Au", "1c", 0.5, 0, 0.6531], ["Au", "1d", 0.5, 0.5, 0.8596], ["P", "1d", 0.5, 0.5, 0.1726]], "relaxed_in": "r²SCAN", "before_relaxation": {"source": "a calculated one from the Alexandria database", "space_group": "Pmm2", "cell": {"a": 3.903, "b": 4.388, "c": 7.903}, "sites": [["Ca", "1a", 0, 0, 0], ["Ca", "1b", 0, 0.5, 0.4869], ["Au", "1c", 0.5, 0, 0.3047], ["Au", "1c", 0.5, 0, 0.6532], ["Au", "1d", 0.5, 0.5, 0.8606], ["P", "1d", 0.5, 0.5, 0.1727]]}}, "notes_on_the_results": {"notes": ["Through its 4 P, Ca1 shares edges with 6 Ca, and corners with 8 Ca (Ca–P–Ca 131 to 135°). Through its 2 P, Ca2 shares edges with 2 Ca, and corners with 6 Ca (Ca–P–Ca 77 to 135°). That count leaves out Au.", "No lower state came from starting with parallel spins."]}, "run_times": {"relaxation_and_ground_state": ["The learned potential PET-MAD, first guess at the structure, which DFT may not use (6 atoms): 16 s on 4 vCPUs (AMD EPYC).", "Our DFT code, r²SCAN single point, 5 runs (6 atoms): from 8 s (252 k-points, light settings) to 20 s (700 k-points) on 4 vCPUs (AMD EPYC), summing to 71 s.", "Our DFT code, r²SCAN relaxation (6 atoms, 294 k-points, 5 steps): 20 s on 4 vCPUs (AMD EPYC).", "Our DFT code, r²SCAN relaxation (6 atoms, 700 k-points, 5 steps): 17 s on 16 vCPUs (AMD EPYC).", "Our DFT code, r²SCAN single point with band energies (6 atoms, 336 k-points, bands at 292 k-points): 15 s on 16 vCPUs (AMD EPYC).", "Our DFT code, r²SCAN single point with density of states (6 atoms, 128 k-points, 1,024-point k-mesh for the density of states): 27 s on 4 vCPUs (AMD EPYC).", "Our DFT code, r²SCAN+SOC single point with density of states (6 atoms, 128 k-points, 1,024-point k-mesh for the density of states): 20 s on 16 vCPUs (AMD EPYC).", "Together these used 23 vCPU-minutes."]}}